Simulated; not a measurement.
{"formula": "Na2CaPd2O6", "space_group": "C2/m", "property": "band gap", "method": {"name": "HSE06, without phonons or spin–orbit coupling, but for the values that name the coupling", "program": "dft", "known_error": "We have no test on such crystals, and in our tests on nine compounds of Pd, Pt or Ir without moments, none an oxide, fluoride or chloride, HSE06 missed the measured gap by 0.3 eV on average, either way."}, "notes": ["If this gap lies between the filled and the empty d levels of Pd, excitations within that shell can absorb light far below it.", "HSE06's band edges were sought on its k-mesh, at points where the ground state's bands lie at or near their edges, and where its own levels pointed to a narrower gap. So a place that symmetry doesn't fix is usually taken from those bands, and is only rough.", "Coordinates of k are in the reciprocal axes of the conventional cell."], "structure": {"cell": {"a": 5.306, "b": 9.489, "c": 5.808, "beta": 108.82}, "sites": [["Na", "4g", 0, 0.1638, 0], ["Ca", "2c", 0, 0, 0.5], ["Pd", "4h", 0, 0.3353, 0.5], ["O", "4i", 0.2933, 0, 0.2944], ["O", "8j", 0.2467, 0.1862, 0.7003]], "relaxed_in": "r²SCAN", "starting_structure": "a calculated one from the Alexandria database"}, "values": {"band_gap_eV": 2.62, "gap_type": "indirect", "valence_top_at": "zone-boundary point k = (0, 1, 0)", "conduction_bottom_at": "near k = (0.74, 0, −0.36)", "least_direct_gap_eV": 2.84, "least_direct_gap_at": "near k = (0.13, 1, 0.31)", "band_gap_with_spin_orbit_eV": 2.62}, "ground_state": {"method": "r²SCAN", "program": "dft", "energy_above_hull_meV_per_atom": 44, "band_gap_eV": 1.31, "magnetic_order": "none"}, "notes_on_the_results": {"notes": ["Spin–orbit coupling doesn't change the gap in r²SCAN on this structure, and so is taken not to change HSE06's."]}, "run_times": {"this_property": ["HSE06 single point with band energies (11 atoms, 5×5×5 k-mesh, bands at 7 k-points): 25 s on 16 vCPUs (Intel Xeon).", "r²SCAN+SOC single point with band energies (11 atoms, 80 k-points, with a search for the band edges over many further k-points): 17 s on 16 vCPUs (Intel Xeon).", "Together these used 11 vCPU-minutes.", "Of these, the runs added for a study of the band edges with spin–orbit coupling (methods run: r²SCAN+SOC) used 4.5 vCPU-minutes.", "A calculation may also rest on runs that weren't added for it."]}}